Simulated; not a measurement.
{"formula": "YAl3N4", "space_group": "Cm", "property": "vacancy", "of": {"defect": "Y vacancy", "charge": 0}, "method": {"name": "r²SCAN supercell, relaxed in a fixed cell", "program": "dft", "known_error": "In 25 pure metals the vacancy's energy was 0.3 eV from the measured one on average and up to 1.1 eV off, and five vacancies other than O's in compounds with a gap were 0.2 to 1.1 eV too low; no alloy or metallic compound was checked, and of magnetic compounds only two oxides, whose O vacancies were 0.3 and 0.9 eV too high."}, "notes": ["It is in a supercell of 80 atoms that repeats every 10.1 Å.", "In the compound the chemical potential of Y is at most its element's, and wherever it is lower, the vacancy costs less by as much.", "Only the neutral defect was calculated, though in a crystal with a gap a charged one may cost less.", "The remaining notes are on the crystal's structure and ground state.", "The gap in r²SCAN is typically 20 to 30% too narrow, by our tests."], "structure": {"cell": {"a": 11.845, "b": 3.27, "c": 5.734, "beta": 118.32}, "sites": [["Y", "2a", 0, 0, 0], ["Al", "2a", 0.236, 0, 0.8851], ["Al", "2a", 0.4981, 0, 0.4855], ["Al", "2a", 0.7509, 0, 0.4139], ["N", "2a", 0.0531, 0, 0.6809], ["N", "2a", 0.3038, 0, 0.2897], ["N", "2a", 0.5733, 0, 0.2668], ["N", "2a", 0.7878, 0, 0.784]], "relaxed_in": "r²SCAN", "starting_structure": "an ordered model of a disordered alloy, made by putting other elements into a structure from the Materials Project or the Crystallography Open Database and relaxing it with the learned potential PET-OMat"}, "values": {"formation_energy_with_its_atom_put_in_its_element_eV": 6.15, "the_same_with_no_atom_moved_eV": 8.68, "element_as": "hcp Y (space group P6_3/mmc, ferromagnetic in r²SCAN, unlike the real metal; the moments lower that metal by about 40 meV per Y atom)", "change_of_net_moment_muB": 1.0}, "ground_state": {"method": "r²SCAN", "program": "dft", "energy_above_hull_meV_per_atom": 276, "magnetic_order": "none"}, "notes_on_the_results": {"notes": ["Relaxing moves the nearest atoms: 4 N by between 0.51 Å inwards and 0.02 Å outwards. That counts only the distance from the site, and the whole move is up to 0.95 Å. The distances that shorten by 0.4 Å or more, to under 3.6 Å, are 1 N–N from 3.27 to 1.39 Å, 4 N–Y from 3.94 to 3.51 Å, 4 Al–N from 3.76 to 2.90 Å and 2 N–N from 4.34 to 3.57 Å.", "The crystal's gap in r²SCAN is 2.99 eV, and the vacancy leaves 3.0 electrons in it, about 0.6 eV above the valence band, and 1.0 empty states in it, about 2.0 eV above the valence band. Further filled levels lie up to about 0.3 eV above the valence band.", "A learned potential (PET-OMat) gave DFT its first guess, and found no other low minimum by pushing the atoms around this vacancy. From the undistorted crystal, DFT reached the same energy. Four further starting structures for DFT had a new bond between two of the vacancy's anions. Those gave no clearly lower form. Also relaxed: the same site from a starting structure with bonded anions, 2.14 eV higher (its largest move is N's 1.76 Å, its shortest new contact is N–N at 1.49 Å and its highest filled level lies about 0.8 eV above the valence band); the same site from a starting structure with bonded anions, 3.08 eV higher (its largest move is N's 1.33 Å, its shortest new contact is N–N at 1.38 Å and its highest filled level lies about 1.3 eV above the valence band)."]}, "run_times": {"this_property": ["The learned potential PET-OMat, relaxations of a supercell with a vacancy (79 atoms, 1 defect position): 58 s on 16 vCPUs (Intel Xeon).", "r²SCAN relaxation in a fixed cell, 13 runs (9 k-points): from 26 s (80 atoms, 6 steps) to 63 s (79 atoms, spin-polarised, 7 steps) on 16 vCPUs (AMD EPYC), summing to 9.6 min.", "r²SCAN single point, 14 runs (79 atoms, spin-polarised): from 23 s (9 k-points) to 55 s (3×3×3 k-mesh) on 16 vCPUs (AMD EPYC), summing to 7.9 min.", "r²SCAN single point, 2 runs (8 atoms): 7 s (90 k-points) and 8 s (270 k-points) on 4 vCPUs (Intel Xeon 6975P-C).", "Together these used 4.9 vCPU-hours.", "Its runs, timed or not, include those on the perfect crystal, but not any shared ones behind its element's energy."]}}